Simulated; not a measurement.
{"formula": "NiRu2Ir2", "space_group": "C2/c", "property": "orbital make-up of the electronic states", "method": {"name": "r²SCAN, with Löwdin's projections of the states", "program": "our DFT code", "known_error": "In our tests on 61 crystals, our DFT code and VASP agreed within 0.05 eV on a centre and 1 point on a share nine times in ten, but another choice of orbitals often changes a share by 10 to 60% of itself, and typically moves a centre by 0.1 eV, or by 0.3 for an early metal's d and 0.7 for a metal's p."}, "notes": ["Our DFT code projects the states on free atoms' orbitals, made orthogonal by Löwdin's method, and our own script averages over energy, so counts and shares are approximate.", "A shell's centre is the mean energy of the middle 80% of its filled states, over all its element's atoms, and its marks are the means around their 10% and 90% points. Its count includes its share of the bonds, so a formally empty shell has one too.", "Energies are from the Fermi level, and states are counted down to −12 eV. A shell may have gaps between its marks, so its centre is a mean and needn't be a level. Weight in a distant band can pull a mark far out, and the centre too.", "Densities of states are of both spins, and are converged to about 5%, except beside narrow peaks and in dips. Those at the Fermi level are averaged over about 0.1 eV, so beside a steep edge they take in its tail.", "The rest of the states lies in shells that aren't named, such as most elements' outer s, or in no orbital, as between the atoms. Most metals' empty p shells aren't projected on, so their neighbours' counts and shares take in part of that weight.", "These states are calculated without spin–orbit coupling, which would split Ir 5d."], "caution": "The crystal's structure or ground state is in some doubt; see the notes after the results.", "structure": {"cell": {"a": 9.012, "b": 4.641, "c": 6.806, "beta": 111.11}, "sites": [["Ni", "4e", 0, 0.1659, 0.25], ["Ru", "8f", 0.1021, 0.3325, 0.9494], ["Ir", "8f", 0.1961, 0.165, 0.6449]], "relaxed_in": "r²SCAN", "starting_structure": "a calculated one from the Alexandria database"}, "values": {"filled_shells": {"Ni 3d": {"electrons_per_atom": 8.8, "centre_eV": -2.19, "lower_mark_eV": -4.4, "upper_mark_eV": -0.6}, "Ru 4d": {"electrons_per_atom": 7.2, "centre_eV": -3.43, "lower_mark_eV": -6.3, "upper_mark_eV": -0.8}, "Ir 5d": {"electrons_per_atom": 7.8, "centre_eV": -4.02, "lower_mark_eV": -6.5, "upper_mark_eV": -1.0}}, "states_at_the_fermi_level_per_eV_per_atom": 1.05, "mean_states_per_eV_per_atom_in_ranges_from_the_fermi_level": {"−1.5 to 0 eV": 1.03, "−0.3 to 0 eV": 1.0, "0 to 0.3 eV": 1.11, "0 to 1.5 eV": 1.15}, "shares_at_the_fermi_level_percent": {"Ru 4d": 38, "Ir 5d": 33, "Ni 3d": 24, "the rest": 5}, "states_at_the_fermi_level_per_eV_per_atom_of_its_element": {"Ni 3d": 1.26, "Ru 4d": 1.0, "Ir 5d": 0.85}}, "ground_state": {"method": "r²SCAN", "program": "our DFT code", "energy_above_hull_meV_per_atom": 62, "magnetic_order": "ferromagnetic"}, "notes_on_the_results": {"notes": ["Within 1.5 eV of the Fermi level the density of states, per eV and atom and averaged over about 0.1 eV, is highest (1.43) at +1.05 eV. Within 1.5 eV of the Fermi level it is lowest (0.56) at the upper end of that range.", "The remaining notes are on the crystal's structure and ground state.", "DFT often gives a metal weak moments that the real one lacks, so this one's may not be real."]}, "run_times": {"this_property": ["Our DFT code, r²SCAN single point with density of states (10 atoms, 486 k-points, 2,816-point k-mesh for the density of states, spin-polarised): 2.8 min on 16 vCPUs (Intel Xeon)."]}}